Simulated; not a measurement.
{"formula": "Ba3CrPu2O9", "space_group": "P3m1", "property": "orbital make-up of the electronic states", "method": {"name": "r²SCAN+U (U = 1 eV on Cr and 1 eV on Pu), with Löwdin's projections of the states", "program": "dft", "known_error": "We haven't tested it with a U on an f shell, and without a U another choice of orbitals often changes a share by 10 to 60% of itself, and typically moves a centre by 0.1 eV, or by 0.3 for an early metal's d and 0.7 for a metal's p."}, "notes": ["The DFT code projects the states on free atoms' orbitals, made orthogonal by Löwdin's method, and our own script averages over energy, so counts and shares are approximate.", "A shell's centre is the mean energy of the middle 80% of its filled states, over all its element's atoms, and its marks are the means around their 10% and 90% points. Its count includes its share of the bonds, so a formally empty shell has one too.", "What a shell has below the lowest energy that is counted, as in the 2s bands of N, O and F, is left out, so its count can be short.", "Energies are from the valence-band top, and states are counted down to −12 eV, or −17 for Ba 5p. A shell may have gaps between its marks, so its centre is a mean and needn't be a level. Weight in a distant band can pull a mark far out, and the centre too.", "The U lowers the filled states of the shell that it acts on and raises the empty ones, so these figures depend on its size.", "In reality the 5f states of Pu are much changed by spin–orbit coupling and by correlation, which are left out, so their figures are only a rough guide.", "The shares of the highest filled and the lowest empty state are means over any states that are degenerate with them. Those within 0.3 eV can differ, since a flatter band nearby can outweigh that state.", "The rest of the states lies in shells that aren't named, such as most elements' outer s, or in no orbital, as between the atoms. Most metals' empty p shells aren't projected on, so their neighbours' counts and shares take in part of that weight.", "The empty d shell of Ba is projected on for the shares, and not for the counts.", "The d shells of Ba and Pu are wide enough to take in part of the neighbours' states, so their weight in the filled states can be too high.", "These states are calculated without spin–orbit coupling, which would split Ba 5p.", "The remaining notes are on the crystal's structure and ground state.", "In our tests on oxides, the gap in r²SCAN with a U missed measured ones by 0.5 eV on average, and was about as often too wide as too narrow.", "r²SCAN+U can choose the wrong magnetic order, or give one to a crystal that really has none.", "With a U, an order of the d orbitals can distort a crystal far more than it really does."], "caution": "The crystal's structure or ground state is in some doubt; see the notes after the results.", "values": {"filled_shells": {"Ba 5p": {"electrons_per_atom": 5.9, "centre_eV": -11.73, "lower_mark_eV": -12.0, "upper_mark_eV": -10.9}, "Cr 3d": {"electrons_per_atom": 4.1, "centre_eV": -1.9, "lower_mark_eV": -4.1, "upper_mark_eV": -0.1}, "Pu 6d": {"electrons_per_atom": 1.7, "centre_eV": -3.58, "lower_mark_eV": -6.7, "upper_mark_eV": -2.0}, "Pu 5f": {"electrons_per_atom": 4.8, "centre_eV": -1.67, "lower_mark_eV": -3.5, "upper_mark_eV": -0.1}, "O 2p": {"electrons_per_atom": 4.9, "centre_eV": -2.66, "lower_mark_eV": -4.2, "upper_mark_eV": -1.0}}, "shares_within_0.3_eV_of_the_valence_band_top_percent": {"Pu 5f": 41, "O 2p": 28, "Cr 3d": 26, "Ba 5d": 2, "Pu 6d": 1, "the rest": 3}, "shares_within_0.3_eV_of_the_conduction_band_bottom_percent": {"Pu 5f": 92, "O 2p": 4, "Ba 5d": 1, "the rest": 2}, "shares_of_the_highest_filled_state_percent": {"Cr 3d": 57, "O 2p": 35, "Pu 5f": 4, "Ba 5d": 2, "the rest": 2}, "shares_of_the_lowest_empty_state_percent": {"Pu 5f": 96, "O 2p": 2, "Ba 5d": 1, "the rest": 1}, "other_spins_edge_below_the_valence_band_top_eV": 0.01, "other_spins_edge_above_the_conduction_band_bottom_eV": 0.46, "top_and_bottom_have_opposite_spins": true}, "structure": {"cell": {"a": 5.97, "c": 7.381}, "sites": [["Ba", "1a", 0, 0, 0], ["Ba", "1b", "1/3", "2/3", 0.3422], ["Ba", "1c", "2/3", "1/3", 0.6571], ["Cr", "1a", 0, 0, 0.4978], ["Pu", "1b", "1/3", "2/3", 0.8178], ["Pu", "1c", "2/3", "1/3", 0.1817], ["O", "3d", 0.1621, 0.8379, 0.6584], ["O", "3d", 0.4978, 0.5022, 0.9922], ["O", "3d", 0.842, 0.158, 0.3432]], "relaxed_in": "r²SCAN+U (U = 1 eV on Cr and 1 eV on Pu)", "starting_structure": "a calculated one from the Alexandria database"}, "ground_state": {"method": "r²SCAN+U", "program": "dft", "energy_above_hull_meV_per_atom": 25, "magnetic_order": "ferrimagnetic", "kind_of_order_is_decided_in_this_method": false}, "notes_on_the_results": {"notes": ["The highest energy at which Ba 5p holds most of the states is −11.45 eV, and the next band begins 6.45 eV above that.", "The remaining notes are on the crystal's structure and ground state.", "The crystal's structure is within 0.1 Å of space group P-3m1.", "The crystal's relaxation began in space group P-3m1 with 15 atoms in the primitive cell, and didn't keep that symmetry.", "The ground state's moments on plutonium are the spins alone, without the orbital moments that spin–orbit coupling brings. The real moments on plutonium, and their order, may be quite different, or they may vanish.", "The magnetic order is undecided, since the lowest states are too close to rank with confidence.", "The gap depends on the order: in r²SCAN+U and on the same k-points, another state, with opposed spins and no net moment, has a gap that is 0.05 eV narrower.", "The electrons with a U may settle in several states, and this is the lowest that a search found in this cell."]}, "run_times": {"this_property": ["r²SCAN+U single point with density of states, 2 runs (15 atoms, 100 k-points, 968-point k-mesh for the density of states, spin-polarised): 96 s to 2.7 min each on 16 vCPUs (Intel Xeon).", "Of these, the runs added for the analysis of the shells (methods run: r²SCAN+U) used 44 vCPU-minutes.", "Of these, the runs added for the analysis of the band edges (methods run: r²SCAN+U) used 26 vCPU-minutes.", "A calculation may also rest on runs that weren't added for it."]}}